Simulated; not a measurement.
{"formula": "C8H17N3O4", "space_group": "P2_1", "property": "band gap", "method": {"name": "HSE06, without phonons or spin–orbit coupling, but for the values that name the coupling", "program": "dft", "known_error": "In our tests on crystals of molecules or rare-gas atoms, HSE06's gap was 2 to 4.6 eV narrower than our G₀W₀'s and 3.8 narrower than one measured band gap, though 0.3 above one edge of absorption."}, "notes": ["Coordinates of k are in the reciprocal axes of the conventional cell."], "structure": {"cell": {"a": 6.759, "b": 4.952, "c": 15.905, "beta": 93.84}, "sites": [["C", "2a", 0.0068, 0, 0.2514], ["C", "2a", 0.1044, 0.755, 0.4217], ["C", "2a", 0.2281, 0.7712, 0.9387], ["C", "2a", 0.2462, 0.9092, 0.3688], ["C", "2a", 0.2497, 0.653, 0.8513], ["C", "2a", 0.3758, 0.7275, 0.3184], ["C", "2a", 0.3739, 0.0965, 0.4252], ["C", "2a", 0.4258, 0.7821, 0.8115], ["H", "2a", -0.0014, 0.8949, 0.447], ["H", "2a", 0.0247, 0.5974, 0.3859], ["H", "2a", 0.0384, 0.8945, 0.7812], ["H", "2a", 0.0722, 0.6775, 0.0961], ["H", "2a", 0.1897, 0.6635, 0.4751], ["H", "2a", 0.2496, 0.3888, 0.9888], ["H", "2a", 0.2712, 0.4347, 0.8557], ["H", "2a", 0.281, 0.2395, 0.4566], ["H", "2a", 0.2935, 0.5585, 0.2899], ["H", "2a", 0.2862, 0.842, 0.0971], ["H", "2a", 0.3184, 0.366, 0.1311], ["H", "2a", 0.4092, 1.0021, 0.8135], ["H", "2a", 0.4394, 0.8448, 0.2688], ["H", "2a", 0.4188, 0.7215, 0.7449], ["H", "2a", 0.458, 0.9776, 0.4729], ["H", "2a", 0.4775, 0.2085, 0.3887], ["H", "2a", 0.4978, 0.6488, 0.3598], ["O", "2a", 0.0356, 0.2606, 0.7577], ["O", "2a", 0.1347, 0.0982, 0.3121], ["O", "2a", 0.2076, 0.0165, 0.9499], ["O", "2a", 0.3947, 0.1991, 0.1465], ["N", "2a", 0.0703, 0.7005, 0.7982], ["N", "2a", 0.2193, 0.6587, 0.0859], ["N", "2a", 0.2353, 0.5894, 1.0008]], "relaxed_in": "r²SCAN+rVV10", "starting_structure": "a measured one from the Crystallography Open Database"}, "values": {"band_gap_eV": 6.17, "gap_type": "indirect", "valence_top_at": "zone-boundary point k = (0.5, 0, −0.5)", "conduction_bottom_at": "zone-boundary point k = (0, 0, 0.5)", "least_direct_gap_eV": 6.25, "least_direct_gap_at": "zone-boundary point k = (0.5, 0, 0)", "band_gap_with_spin_orbit_eV": 6.17}, "ground_state": {"method": "r²SCAN+rVV10", "program": "dft", "energy_above_hull_meV_per_atom": 160, "band_gap_eV": 4.98, "magnetic_order": "none"}, "notes_on_the_results": {"notes": ["Spin–orbit coupling doesn't change the gap in r²SCAN on this structure, and so is taken not to change HSE06's.", "The remaining notes are on the crystal's structure and ground state.", "Its volume ends 5% smaller than in the measured structure from which it began. The calculation leaves out thermal and zero-point expansion."]}, "run_times": {"this_property": ["HSE06 single point with band energies (64 atoms, 12 k-points, bands at 7 k-points): 37 s on 16 vCPUs (AMD EPYC).", "r²SCAN single point, 2 runs (64 atoms): 8 s (24 k-points) and 23 s (80 k-points) on 16 vCPUs (AMD EPYC).", "r²SCAN single point with band energies, 3 runs (64 atoms, 24 k-points): from 13 s (bands at 15 k-points) to 31 s (bands at 57 k-points) on 16 vCPUs (AMD EPYC), summing to 73 s.", "r²SCAN+SOC single point with band energies (64 atoms, 24 k-points, with a search for the band edges over many further k-points): 1.8 min on 16 vCPUs (AMD EPYC).", "Together these used 67 vCPU-minutes.", "Of these, the runs added for a study of the band edges with spin–orbit coupling (methods run: r²SCAN, r²SCAN+SOC) used 57 vCPU-minutes.", "A calculation may also rest on runs that weren't added for it."]}}